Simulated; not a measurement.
{"formula": "BaCa4Si3", "space_group": "P4/mmm", "property": "relaxed structure and formation energy", "method": {"name": "r²SCAN", "program": "dft", "known_error": "On alloys and other crystals with few anions or none in our tests, it missed measured formation enthalpies by 0.05 eV per atom and volumes by 1.5% on average. Its competing phases and elements may have used any of our builds. Put on one zero, their energies agreed within 0.13 meV per atom in nine of ten, but about one magnetic run in fifty ended in another state."}, "notes": ["A learned potential took the relaxation's first steps, and DFT finished it. No distortion of lower symmetry was looked for, except any that an order of spins or orbitals brings, so the crystal may be unstable against one.", "The hull is built from a list of measured and predicted phases of these elements, in the same method. Most of those were relaxed by a learned potential and then loosely by DFT, which in a few left the potential's cell as it was.", "The states at the Fermi level are averaged over about 0.1 eV.", "A label such as Si1 counts that element's sites, in the structure's order.", "The formation energy is relative to bcc Ba, fcc Ca and diamond Si.", "Our list of phases has no other structure of this formula, so none was compared."], "structure": {"cell": {"a": 5.022, "c": 9.575}, "sites": [["Ba", "1a", 0, 0, 0], ["Ca", "4i", 0, 0.5, 0.3144], ["Si", "1b", 0, 0, 0.5], ["Si", "2h", 0.5, 0.5, 0.1268]], "relaxed_in": "r²SCAN", "before_relaxation": {"source": "a guess, made by putting other elements into another crystal's structure, and relaxing or resizing it with learned potentials", "space_group": "P4/mmm", "cell": {"a": 5, "c": 9.558}, "sites": [["Ba", "1a", 0, 0, 0], ["Ca", "4i", 0, 0.5, 0.3166], ["Si", "1b", 0, 0, 0.5], ["Si", "2h", 0.5, 0.5, 0.1268]]}}, "values": {"formation_energy_eV_per_atom": -0.472, "energy_above_hull_meV_per_atom": 87, "cohesive_energy_eV_per_atom": 3.52, "band_gap_eV": 0.0, "states_at_fermi_level_per_eV_per_atom": 0.47, "unenhanced_sommerfeld_coefficient_mJ_per_K2_per_mol_of_atoms": 1.1, "density_g_per_cm3": 2.63, "volume_Å3_per_atom": 30.19, "magnetic_order": "none", "dimensions_of_bonding": 3, "is_polar": false, "nearest_neighbours_Å": {"Si–Si": 2.43, "Ca–Si": 3.08, "Ba–Si": 3.75}, "neighbours": {"Ba": "8 Si at 3.75 Å and 8 Ca at 3.92 Å", "Ca": "4 Si (2 at 3.08 and 2 at 3.09 Å), 5 Ca at 3.55 Å and 2 Ba at 3.92 Å", "Si1": "8 Ca at 3.08 Å [cube]", "Si2": "1 Si at 2.43 Å, 4 Ca at 3.09 Å and 4 Ba at 3.75 Å"}, "lowest_mixture_of_other_formulas": [{"formula": "Ca5Si3", "space_group": "I4/mcm", "share_of_atoms": 0.5, "formation_energy_eV_per_atom": -0.564, "structure_is_from": "the Materials Project"}, {"formula": "BaCaSi", "space_group": "Pnma", "share_of_atoms": 0.375, "formation_energy_eV_per_atom": -0.535, "structure_is_from": "the Materials Project"}, {"formula": "CaSi", "space_group": "Cmcm", "share_of_atoms": 0.125, "formation_energy_eV_per_atom": -0.609, "structure_is_from": "the Materials Project"}], "energy_above_that_mixture_meV_per_atom": 87}, "notes_on_the_results": {"notes": ["The relaxed crystal is itself among the listed phases, one built by analogy with a form of BaMg₄Si₃.", "No moments survive from a start with parallel spins."]}, "run_times": {"relaxation_and_ground_state": ["The learned potential PET-MAD, first guess at the structure, which DFT may not use (8 atoms): 15 s on 4 vCPUs (AMD EPYC).", "r²SCAN single point, 4 runs (8 atoms): from 8 s (128 k-points, light settings) to 14 s (75 k-points, spin-polarised) on 4 vCPUs, summing to 44 s.", "r²SCAN relaxation (8 atoms, 192 k-points, 6 steps): 18 s on 4 vCPUs (AMD EPYC).", "r²SCAN single point with band energies (8 atoms, 192 k-points, bands at 123 k-points): 7 s on 16 vCPUs (AMD EPYC).", "Together these used 7.0 vCPU-minutes."]}}